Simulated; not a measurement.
{"formula": "KLiPuBr5", "space_group": "C2/c", "property": "band gap", "method": {"name": "HSE06, without phonons or spin–orbit coupling", "program": "dft", "known_error": "We have no test on such magnets, and in our tests on four magnetic dioxides of actinides HSE06 missed the measured gap by 0.3 eV on average."}, "notes": ["The least direct gap is taken within one spin.", "Spin–orbit coupling, which is left out, splits a partly filled f shell, and may change this gap markedly.", "Coordinates of k are in the reciprocal axes of the conventional cell.", "The remaining notes are on the crystal's structure and ground state.", "A partly filled 5f shell has several states in r²SCAN, and a calculation can end in one that is up to 0.1 eV per atom above the lowest, with another gap and another ranking of the magnetic orders.", "r²SCAN puts the filled 5f levels of plutonium too high and the empty ones too low, so the real gap may be much wider than r²SCAN's, as it was by 1.5 to 2 eV in our tests of three dioxides.", "r²SCAN+rVV10 can choose the wrong magnetic order, or give one to a crystal that really has none."], "caution": "The crystal's structure or ground state is in some doubt; see the notes after the results.", "structure": {"cell": {"a": 9.038, "b": 12.521, "c": 10.267, "beta": 111.47}, "sites": [["K", "4e", 0, 0.3668, 0.25], ["Li", "4e", 0, 0.6879, 0.25], ["Pu", "4a", 0, 0, 0], ["Br", "4e", 0, 0.1045, 0.25], ["Br", "8f", 0.1308, 0.1996, 0.624], ["Br", "8f", 0.1817, 0.4289, 0.9489]], "relaxed_in": "r²SCAN+rVV10", "starting_structure": "a calculated one from the Alexandria database"}, "values": {"band_gap_eV": 3.32, "gap_type": "indirect, but nearly direct", "valence_top_at": "Γ", "conduction_bottom_at": "zone-boundary point k = (0, 1, 0)", "least_direct_gap_eV": 3.35, "least_direct_gap_at": "Γ", "band_gap_with_spin_orbit_eV": null}, "ground_state": {"method": "r²SCAN+rVV10", "program": "dft", "energy_above_hull_meV_per_atom": 59, "band_gap_eV": 1.03, "band_gap_with_spin_orbit_eV": 0.9, "magnetic_order": "ferromagnetic", "kind_of_order_is_decided_in_this_method": false}, "notes_on_the_results": {"notes": ["Both edges belong to the majority spin.", "HSE06 with spin–orbit coupling isn't set up here for magnets. The change that the coupling makes in r²SCAN+rVV10 would leave a gap of 3.19 eV, but what it does to this partly filled shell there needn't hold in HSE06.", "The remaining notes are on the crystal's structure and ground state.", "The ground state's moments on plutonium are the spins alone, without the orbital moments that spin–orbit coupling brings. The real moments on plutonium, and their order, may be quite different, or they may vanish.", "The magnetic order is undecided, since the lowest states are too close to rank with confidence."]}, "run_times": {"this_property": ["HSE06 single point with band energies (16 atoms, 18 k-points, bands at 4 k-points, spin-polarised): 14 min on 16 vCPUs (Intel Xeon).", "HSE06 single point with band energies (16 atoms, 18 k-points, bands at 4 k-points, spin-polarised): 7.4 min on 32 vCPUs (Intel Xeon).", "PBEsol+U single point, 2 runs (16 atoms, 9 k-points, spin-polarised): 30 s to 4.2 min each on 4 vCPUs (Intel Xeon).", "PBEsol+U search for the lowest filling of the orbitals (16 atoms, 9 k-points, spin-polarised, light settings): 3.8 min on 4 vCPUs (Intel Xeon).", "Together these used 8.3 vCPU-hours."]}}